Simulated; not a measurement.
{"formula": "BeAl2O4", "space_group": "Pnma", "property": "the band gap in the modified Becke–Johnson potential, a semilocal stand-in for a hybrid", "method": {"name": "the mBJ potential, starting from the crystal as relaxed in r²SCAN", "program": "VASP 6.6.1", "run_in": "mBJ", "in_general": "Tran and Blaha's potential (2009) is made for gaps. It is self-consistent on the ground state's structure and magnetic order, without spin–orbit coupling. In our tests against measured gaps, it erred by 0.2 eV without bias for 29 common s–p semiconductors, where r²SCAN was 0.55 too low. mBJ averaged 0.7 too low for wide-gap insulators, 0.4 for empty d shells and 1.3 for copper(I). Open d shells can be far off. VASP gives the potential and its levels, and our own scripts find the band edges.", "caveats": ["The authors of mBJ fitted its two parameters to the measured band gaps of 23 solids, and this crystal may have been among them."]}, "structure": {"cell": {"a": 9.403, "b": 5.473, "c": 4.422}, "sites": [["Be", "4c", 0.0925, 0.25, 0.4328], ["Al", "4a", 0, 0, 0], ["Al", "4c", 0.2726, 0.25, 0.9949], ["O", "4c", 0.0903, 0.25, 0.7868], ["O", "4c", 0.4333, 0.25, 0.241], ["O", "8d", 0.1632, 0.0157, 0.2568]], "relaxed_in": "r²SCAN", "starting_structure": "a measured one from the Crystallography Open Database"}, "values": {"band_gap_in_mBJ_in_eV": 8.38, "excess_of_the_least_direct_gap_over_the_band_gap_in_mBJ_in_eV": 0}, "notes_on_the_results": {"notes": ["Band gap in mBJ, by VASP, on the structure that r²SCAN gave: 8.38 eV, direct, at Γ.", "The potential's strength c, which follows from the cell's mean of |∇ρ|/ρ, is 1.41. Becke and Johnson's own potential has c = 1.", "Band gap in r²SCAN itself, by our DFT code in the ground state: 7.35 eV, direct, at Γ."]}, "run_times": {"this_calculation": ["VASP, mBJ ground state and band-edge search (28 atoms, 48 k-points): 4.4 min on 16 vCPUs (AMD EPYC)."]}}